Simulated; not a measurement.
{"formula": "KH", "space_group": "Fm-3m", "property": "point defect", "of": {"defect": "interstitial Li"}, "method": {"name": "r²SCAN supercell at one k-point, searched from several starting structures in PBEsol, corrected for its size, and set against HSE06's band edges", "program": "VASP 6.6.1, with our DFT code for the band edges and the permittivity, and pydefect 0.10.1 for the correction", "known_error": "This sort of defect wasn't checked systematically, but donors' levels deeper than 0.1 eV were 0.4 eV from measured ones on average, and anion vacancies' 0.6 eV; formation energies were 0.5 eV off for Schottky and Frenkel pairs, nearly all in halides, and a like calculation of neutral oxygen vacancies was 0.8 eV off."}, "notes": ["Charges from +1 to −1 were calculated, in a supercell of 54 atoms whose images lie 12.0 Å apart. There, at one mean-value k-point, away from Γ, VASP relaxed four defect structures with PBEsol, and then, with r²SCAN, the best at each charge that the defect held. A relaxation stops, often at its first step in the second functional, once it is predicted to gain under 4 meV more in the first or 8 meV in the second, and that gain is counted. One that runs out of steps may have up to 50 meV left. The size correction (after Kumagai and Oba) uses a static permittivity of 7.1.", "Only its likeliest places were calculated, so a lower one may have been missed. Only the nearest neighbours are listed, so longer bonds may be left out. HSE06 often makes so wide a gap too narrow, by a few tenths of an eV or, in the widest, by over 2 eV, so levels may lie further from one edge or both than is given, and one just inside the true gap may be missed. The edges' error also passes into the formation energies of charged states, and of those with a shallow or localised carrier.", "The remaining notes are on the crystal's structure and ground state.", "The gap in r²SCAN is typically 20 to 30% too narrow, by our tests."], "caution": "The crystal's structure or ground state is in some doubt; see the notes after the results.", "structure": {"cell": {"a": 5.658}, "sites": [["K", "4a", 0, 0, 0], ["H", "4b", 0.5, 0.5, 0.5]], "relaxed_in": "r²SCAN", "starting_structure": "a measured one from the Crystallography Open Database"}, "values": {"host_band_gap_eV": 4.5, "stable_charges": [1, 0], "transition_levels": [{"charges": "+1/0", "above_valence_band_eV": 4.36, "below_conduction_band_eV": 0.14, "kind": "shallow donor"}], "formation_energy_with_fermi_level_at_valence_band_top_eV": {"+1": -2.15, "0": 2.21}, "formation_energy_with_fermi_level_in_mid_gap_eV": 0.1, "growth_for_these_energies": {"chemical_potentials_from_elements_at_0_K_eV": {"Li": -0.35}, "in_equilibrium_with": ["elemental K", "solid LiH from the Materials Project"]}}, "ground_state": {"method": "r²SCAN", "program": "our DFT code", "energy_above_hull_meV_per_atom": 0, "magnetic_order": "none"}, "repeats": [{"of": "the study of a defect", "report": ["With r²SCAN, our DFT code recomputed the charge states that are stable or nearly so, on VASP's structures, with its own PAW files and elemental energies. The conditions of growth, the permittivity and HSE06's shift of the band edges weren't recomputed. Our DFT code's orbitals weren't examined, so VASP's runs decide which states count, and which of them move with a band edge. VASP's values are in brackets. Counting from the valence-band top, it has (+1/0) shallow, about 0.14 eV from the conduction-band bottom by a hydrogen-like model (shallow, about 0.14 eV from the conduction-band bottom by a hydrogen-like model). The defect's formation energy in mid-gap is 0.06 eV (0.10 eV), and its cost there from its element is −0.30 eV (−0.25 eV). A shallow level comes from our DFT code's own mass, but the search for a deeper state wasn't repeated.", "VASP finds no acceptor level, and the states that our DFT code repeated give none. A shallow level is a hydrogen-like estimate from our DFT code's own mass, and the search for a deeper state wasn't repeated."], "run_times": {"this_calculation": ["Our DFT code, r²SCAN single point, 2 runs (1 k-point): 6 s (54 atoms) and 18 s (55 atoms, charged cell) on 4 vCPUs (Intel Xeon).", "pydefect, finite-size charge corrections: 2 s on 4 vCPUs (Intel Xeon).", "Our DFT code, r²SCAN single point with band energies (2 atoms, 7×7×7 k-mesh, bands at 26 k-points): 3 s on 4 vCPUs (Intel Xeon).", "Together these used 1.9 vCPU-minutes."]}}], "notes_on_the_results": {"notes": ["Aligned by the mean electrostatic potential, HSE06's valence-band top lies 0.46 eV below r²SCAN's, and its conduction-band bottom 0.17 eV above r²SCAN's, whose gap is 3.87 eV with the supercell's settings. Unless it is said below, a deep level stays put while those edges move, so its depth changes by that edge's shift.", "The level (+1/0) is shallow: no deeper state of its electron was found by a search that began in PBEsol, and a hydrogen-like model with a calculated band mass of 0.52 free-electron masses binds it by roughly 0.14 eV.", "At a charge of +1, it has 4 H at 1.96 Å.", "By these energies the crystal can't form from H₂ at 1000 K and 1 bar (−0.71 eV for H), so the growth that needs the least of that gas is taken, whether or not it is the best. From its element at 0 K, whatever else that would form, it costs 0.35 eV less.", "With the Fermi level less than 2.15 eV above the valence-band top its energy is below zero, so it would form until it had pushed the Fermi level back.", "The remaining notes are on the crystal's structure and ground state.", "Learned potentials relaxed some other structures of this formula and put them higher, and DFT didn't calculate them, so one may still be lower."]}, "run_times": {"this_property": ["Our DFT code, r²SCAN single point, 2 runs (2 atoms): 2 s (9×9×9 k-mesh) and 4 s (6×6×6 k-mesh) on 4 vCPUs.", "Our DFT code, HSE06 single point with band energies (2 atoms, 5×5×5 k-mesh, bands at 1 k-point): 2 s on 16 vCPUs (Intel Xeon).", "Our DFT code, r²SCAN single point with band energies (2 atoms, 7×7×7 k-mesh, bands at 4 k-points): 6 s on 4 vCPUs (Intel Xeon).", "Our DFT code, r²SCAN DFPT Γ-point phonons, permittivity and Born charges with their ground state (2 atoms, 6×6×6 k-mesh, further k-points of its own for the field's response): 10 s on 4 vCPUs (Intel Xeon).", "pydefect, finite-size charge corrections, 4 runs: 2 s each on 4 vCPUs (AMD EPYC), summing to 8 s.", "Its runs, timed or not, include those on the perfect crystal, and any on an element, but not those behind its hull of competing phases."]}}